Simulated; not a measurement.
{"formula": "Mg3Cu8Ag", "space_group": "P3m1", "property": "electric field gradients and quadrupole couplings", "method": {"name": "r²SCAN", "program": "dft", "known_error": "In our tests on 74 crystals, 83 quadrupole couplings of various elements lay typically 10% from the measured ones, and within 25% four times in five, though small ones can be far off."}, "notes": ["The gradients are for atoms at rest. Vzz is the tensor's principal value of largest size. A coupling is the size of eQVzz/h, for the isotope's tabulated quadrupole moment Q (Stone, IAEA, INDC(NDS)-0833, 2021). A site's number counts its element's sites in the structure's order."], "caution": "Some of these results are doubtful; see the notes after them.", "structure": {"cell": {"a": 4.911, "c": 7.957}, "sites": [["Mg", "1a", 0, 0, 0], ["Mg", "1a", 0, 0, 0.3826], ["Mg", "1b", "1/3", "2/3", 0.5182], ["Cu", "1c", "2/3", "1/3", 0.4449], ["Cu", "1c", "2/3", "1/3", 0.9465], ["Cu", "3d", 0.4974, 0.5026, 0.1969], ["Cu", "3d", 0.8354, 0.1646, 0.6949], ["Ag", "1b", "1/3", "2/3", 0.8873]], "relaxed_in": "r²SCAN", "starting_structure": "a calculated one from the Alexandria database"}, "values": {"sites": {"Mg1": {"Vzz_1e21_V_per_m2": -0.39, "asymmetry": 0.0, "isotope": "25Mg", "quadrupole_coupling_size_MHz": 1.85, "highest_NQR_line_MHz": 0.556}, "Mg2": {"Vzz_1e21_V_per_m2": -0.5, "asymmetry": 0.0, "isotope": "25Mg", "quadrupole_coupling_size_MHz": 2.43, "highest_NQR_line_MHz": 0.728}, "Mg3": {"Vzz_1e21_V_per_m2": -0.31, "asymmetry": 0.0, "isotope": "25Mg", "quadrupole_coupling_size_MHz": 1.47, "highest_NQR_line_MHz": 0.441}, "Cu1": {"Vzz_1e21_V_per_m2": -5.41, "asymmetry": 0.0, "Vzz_axis": "along c", "isotope": "63Cu", "quadrupole_coupling_size_MHz": 28.8, "highest_NQR_line_MHz": 14.4}, "Cu2": {"Vzz_1e21_V_per_m2": -4.24, "asymmetry": 0.0, "Vzz_axis": "along c", "isotope": "63Cu", "quadrupole_coupling_size_MHz": 22.6, "highest_NQR_line_MHz": 11.3}, "Cu3": {"Vzz_1e21_V_per_m2": -4.8, "asymmetry": 0.22, "Vzz_axis": "at right angles to c", "isotope": "63Cu", "quadrupole_coupling_size_MHz": 25.6, "highest_NQR_line_MHz": 12.9}, "Cu4": {"Vzz_1e21_V_per_m2": -4.88, "asymmetry": 0.16, "Vzz_axis": "at right angles to c", "isotope": "63Cu", "quadrupole_coupling_size_MHz": 25.9, "highest_NQR_line_MHz": 13.0}, "Ag": {"Vzz_1e21_V_per_m2": -1.41, "asymmetry": 0.0}}}, "ground_state": {"method": "r²SCAN", "program": "dft", "energy_above_hull_meV_per_atom": 10, "magnetic_order": "none"}, "notes_on_the_results": {"notes": ["By Löwdin's projections, Cu1's d orbitals hold 9.83 electrons, and dxy + dx²−y² − (dxz + dyz)/2 − dz² is +0.02, with z along the axis of Vzz; Cu3's d orbitals hold 9.82 electrons, and dxy + dx²−y² − (dxz + dyz)/2 − dz² is +0.02, with z along the axis of Vzz; Cu4's d orbitals hold 9.82 electrons, and dxy + dx²−y² − (dxz + dyz)/2 − dz² is +0.02, with z along the axis of Vzz. These counts move charge from anions to cations, so they compare only between sites with like neighbours, and to about 0.03 electron. A positive imbalance makes Vzz more positive, but uneven p orbitals, which aren't counted, often outweigh it.", "At Mg1, Mg2, Mg3 and Ag, a coarser mesh of k-points may change the gradient by up to a quarter, or by 0.04 × 10²¹ V/m² where it is small."]}, "run_times": {"this_property": ["r²SCAN single point with electric field gradients (12 atoms, 1,352 k-points): 50 s on 16 vCPUs (Intel Xeon).", "r²SCAN single point with electric field gradients (12 atoms, 700 k-points): 1.8 min on 4 vCPUs (Intel Xeon).", "r²SCAN single point (12 atoms, 700 k-points): 2.2 min on 4 vCPUs (Intel Xeon).", "Together these used 29 vCPU-minutes."]}}